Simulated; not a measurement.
{"formula": "CoGeSe", "space_group": "P2_1", "property": "band gap under pressure", "method": {"name": "r²SCAN, from cells of slightly less and more volume with the shape and atoms relaxed, at 0 K", "program": "dft", "known_error": "In our tests of r²SCAN on nine mostly stiff crystals without moments, the gap's dE/d ln V was on average 1.0 eV from the measured one and its dE/dP 7 meV per GPa, though a soft crystal's error per GPa can be many times that."}, "notes": ["The remaining notes are on the crystal's structure and ground state.", "r²SCAN puts the magnetic metals Cr, Fe and Co too low in energy beside many of their compounds, so this crystal's energy above the hull may be too high."], "caution": "Some of these results are doubtful; see the notes after them.", "structure": {"cell": {"a": 5.957, "b": 5.869, "c": 6.01, "beta": 115.68}, "sites": [["Ge", "2a", 0.149, 0, 0.1222], ["Ge", "2a", 0.3504, 0.4962, 0.4219], ["Co", "2a", 0.2648, 0.1436, 0.5423], ["Co", "2a", 0.2815, 0.6426, 0.0326], ["Se", "2a", 0.1512, 0.7667, 0.6195], ["Se", "2a", 0.3395, 0.2706, 0.9265]], "relaxed_in": "r²SCAN", "starting_structure": "a guess, made by putting other elements into a known structure and scaling its cell"}, "values": {"gap_slope_with_pressure_meV_per_GPa": 2.3, "gap_slope_with_log_volume_eV": -0.28, "least_direct_gap_slope_with_log_volume_eV": -0.6, "hydrostatic_bulk_modulus_GPa": 123}, "ground_state": {"method": "r²SCAN", "program": "dft", "energy_above_hull_meV_per_atom": 56, "band_gap_eV": 0.4, "magnetic_order": "none"}, "notes_on_the_results": {"notes": ["With 1% less and more volume (steps of 0.01 in ln V), and the shape and atoms relaxed, the pressure changes by +1.26 and −1.20 GPa, which is a bulk modulus of 123 GPa. Each 1% of volume changes a by 0.32%, b by 0.31% and c by 0.30%, and the angles too.", "The r²SCAN gap changes by +3 meV when squeezed and by −3 meV when stretched, so dE/d ln V is −0.28 eV and dE/dP is 2.3 meV per GPa.", "The least direct gap changes by +6 meV when squeezed and by −6 meV when stretched, so its dE/d ln V is −0.60 eV and its dE/dP is 4.9 meV per GPa.", "A slope of under 1 eV in the volume is within the method's error, so even its sign is unsure.", "The remaining notes are on the crystal's structure and ground state.", "Another structure of this formula, one built by analogy in space group Pbca, lies 11 meV per atom below the crystal.", "In r²SCAN, a gap as narrow as this crystal's is often half the real one, or less."]}, "run_times": {"this_property": ["r²SCAN relaxation in a fixed cell, 7 runs (12 atoms, 192 k-points): from 14 s (1 step) to 36 s (6 steps) on 16 vCPUs (AMD EPYC), summing to 3.0 min.", "r²SCAN single point with band energies, 3 runs (12 atoms, 120 k-points, bands at 72 k-points): 10 to 13 s each on 16 vCPUs (AMD EPYC), summing to 34 s.", "Together these used 57 vCPU-minutes."]}}